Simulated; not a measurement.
{"step": "CH3CH2CHC* → CH3CHCHC* + H*", "face": "Rh(111)", "about": "Part of a network of reactions for the thermal atomic layer deposition of Rh on itself. The slab was cut from the crystal at rev-vdW-DF2's lattice (a = 3.811 Å), and is 6.6 Å thick, with its lowest 50% of atoms held. In rev-vdW-DF2's tests of this slab with Cl, CO and an adatom, a finer k-mesh than the energies' moved an energy of adsorption by up to 0.01 eV (0.6%), a wider cell (where the site was the same) by 0.04 eV (2.1%), and more held layers by 0.06 eV (3.0%), where the percentages are of those energies' mean size. The clean slab has no moment in rev-vdW-DF2, but r²SCAN+rVV10 has a magnetic state that is 3 meV an atom lower, which isn't used.", "method": "Plane-wave PAW DFT in our DFT code. rev-vdW-DF2 made the structures and vibrations, from starts that learned potentials proposed, and r²SCAN+rVV10, optB88-vdW and RPBE are single points on those structures. optB88-vdW is close kin to rev-vdW-DF2, so their agreement shows little, and RPBE has no dispersion, so it binds large fragments too weakly. A star marks what is adsorbed. Each fragment is alone in its cell on a clean face, where a film that grows is crowded and rough. Energies are electronic, with no zero-point energy unless they say so. The slab is Rh64, with its lowest 32 atoms held, in a cell of 1.01 nm² by 25 Å, with a dipole correction. Its k-mesh is 2×2 shifted for structures and 3×3 shifted for energies, which are extrapolated from a Gaussian smearing of 0.2 eV. Each energy had a search for lower electronic states. rev-vdW-DF2's also tested for a magnet, and the other methods have spin only where it found one. Wavenumbers are with the slab held still, so by the reduced mass the stretch of a bond to one of its atoms is too low, by up to about half where that atom is much the lighter. Reactants and products are each at their lowest found, and apart, from runs that aren't among those timed here. Atoms count as bonded within 1.22 times the sum of their covalent radii plus 0.1 Å, and hollows of different stacking aren't told apart.", "search": "The learned potential PET-MAD began 18 scans and 40 guesses with the bonds half made, and refined the lowest, which it also tried at 24 other places. Another learned potential climbed from 32 copies of the lowest tops. DFT tried 3 of the lowest paths, and a lower one may exist. Moves between sites and conformers are taken to be faster than the step. One calculator jumped between all these structures, which is the likely cause of any warning on its trajectory's energy.", "known_errors": ["Against 15 barriers of small molecules on Ru, Rh, Ir and NiAl, derived from measurements (three are those of functionals that match molecular beams, one of them RPBE), the mean absolute error was 0.41 eV (46% of the mean size) in rev-vdW-DF2, 0.50 (55%) in r²SCAN+rVV10, 0.35 (39%) in optB88-vdW and 0.16 (18%) in RPBE. On average rev-vdW-DF2 put the 7 from the gas 0.56 eV (77%) too low, the 5 splittings on the surface 0.29 eV (31%) too low and the 3 recombinations 0.28 eV (22%) too high. In rev-vdW-DF2, 29 differences between them of over 0.2 eV (0.87 on average) were 58% off, and 86% had the right sign. So rev-vdW-DF2 missed our pass mark (0.2 eV and 25%, with differences under 50% off and 85% right in sign). RPBE met it. Trends between faces are barely tested. No measured case had a halogen, a precursor or a large ligand, or was on Mo or a silicide.", "A random 162 steps were searched again on PET-MAD alone, about three times as hard and from another seed. In rev-vdW-DF2 its top was over 0.1 eV lower (about 14% of a typical barrier) in 24, and that much higher in 11. Only 10 of the lower ones were converged saddles that lead to the products, and those were at most 0.5 eV lower.", "As a test of the program alone, VASP made r²SCAN+rVV10 single points on the same structures for 1099 steps of smaller fragments without spin. Its barriers differed from our DFT code's by a mean 0.004 eV (0.6% of their mean size), and by at most 0.03."], "outcome": "The top is a saddle that was converged on DFT's forces, with a negative curvature along its mode. DFT relaxations from its two sides gave the structures before and after it. Those could stop at 0.05 eV/Å, so either may be a shelf and no true minimum.", "top_above_the_reactants_eV": {"rev-vdW-DF2": 0.73, "r²SCAN+rVV10": 0.73, "optB88-vdW": 0.83, "RPBE": 0.9, "range": "0.17 eV, 21% of their mean size (0.10 eV without RPBE)"}, "reaction_energy_eV": {"rev-vdW-DF2": 0.02, "r²SCAN+rVV10": -0.05, "optB88-vdW": 0.1, "RPBE": 0.26, "range": "0.31 eV, 288% of their mean size (0.15 eV without RPBE)", "signs": "differ"}, "rates": {"about": "By transition-state theory, at kT/h over the highest in free energy of the top and the two sides, with no tunnelling, diffusion or count of equivalent paths. Where two fragments meet, a constant is per site, and is to be multiplied by both coverages. The adsorbate's atoms vibrate harmonically on a rigid slab, with imaginary modes and those under 50 cm⁻¹ raised to that, which understates the entropy of what is loosely bound.", "°C": [200, 300, 400], "forward": {"rev-vdW-DF2_zero_point_change_to_the_top_eV": -0.16, "rev-vdW-DF2_prefactor_over_the_top_at_300_°C_per_s": "2.6e+12", "log10_rate_constant_per_s": {"rev-vdW-DF2": [6.2, 7.4, 8.2], "r²SCAN+rVV10": [6.3, 7.4, 8.2], "optB88-vdW": [5.2, 6.5, 7.4], "RPBE": [4.4, 5.9, 6.9], "range": [1.9, 1.5, 1.3], "range_without_RPBE": [1.1, 0.9, 0.8]}}, "backward": {"rev-vdW-DF2_zero_point_change_to_the_top_eV": -0.01, "rev-vdW-DF2_prefactor_over_the_top_at_300_°C_per_s": "1.3e+13", "log10_rate_constant_per_s": {"rev-vdW-DF2": [5.5, 6.9, 7.8], "r²SCAN+rVV10": [4.8, 6.3, 7.3], "optB88-vdW": [5.3, 6.7, 7.7], "RPBE": [6.3, 7.5, 8.4], "range": [1.5, 1.2, 1.1], "range_without_RPBE": [0.7, 0.6, 0.5]}}}, "in_rev-vdW-DF2": {"apart": {"CH3CH2CHC*": "C to 3 Rh; C to 1 Rh", "CH3CHCHC*": "C to 3 Rh; C to 1 Rh (×2)", "H*": "H to 3 Rh"}, "along_the_path": {"before": {"eV_against_the_top_on_the_structures_mesh": -0.72, "parting_C4–H5_Å": 1.11, "bonded": "C to 3 Rh; C to 1 Rh"}, "top": {"eV_against_the_top_on_the_structures_mesh": 0.0, "parting_C4–H5_Å": 1.57, "bonded": "C to 3 Rh; C to 1 Rh (×2); H to 1 Rh"}, "after": {"eV_against_the_top_on_the_structures_mesh": -0.61, "parting_C4–H5_Å": 2.56, "bonded": "C to 3 Rh; C to 1 Rh (×2); H to 3 Rh"}}, "at_the_top": {"bonds_to_the_slab_Å": {"C1–Rh(s)": [1.96, 1.98, 2.04], "C2–Rh(s)": [2.2], "C4–Rh(s)": [2.37], "H5–Rh(s)": [1.65]}, "own_bonds_Å": {"C1–C2": 1.43, "C2–C4": 1.48, "C4–C7": 1.52}, "bader_charge_e": -0.29, "bader_charges_e": {"C1": -0.34, "C2": -0.06, "C4": -0.07, "C7": 0.03}, "work_function_eV": {"clean": 5.43, "with_it": 4.72}, "d_band_centre_of_the_bonded_atoms_when_clean_eV": -1.77, "largest_move_of_a_slab_atom_Å": 0.15, "wavenumbers_cm-1": "913i 80 149 207 246 257 289 353 457 511 525 598 770 858 899 1004 1062 1090 1155 1245 1325 1356 1431 1439 1757 2930 2963 2993 3014 3026", "structure_Å": "C1 0.00 0.00 1.24; C2 -0.78 -0.82 2.11; H3 -1.52 -0.37 2.78; C4 -0.39 -2.23 2.37; H5 -1.16 -3.19 1.40; H6 0.70 -2.38 2.40; C7 -1.11 -2.91 3.52; H8 -0.82 -2.43 4.47; H9 -2.20 -2.84 3.42; H10 -0.84 -3.98 3.58; Rh(s) -1.48 -0.71 0.03; Rh(s) -0.08 1.65 0.15; Rh(s) 1.36 -0.72 0.03; Rh(s) -0.09 -3.03 0.15"}}, "run_times": ["a search for a fragment's poses with the learned potential PET-MAD (74 atoms): 199 s on 16 vCPUs (AMD EPYC).", "a search for a step's saddles with the learned potential PET-MAD (74 atoms): 804 s on 16 vCPUs (AMD EPYC).", "rev-vdW-DF2 search for a saddle and its ends in our DFT code, with the learned potential PET-MAD choosing the steps (74 atoms): 581 s on 16 vCPUs (AMD EPYC).", "rev-vdW-DF2 relaxation of a slab in our DFT code (64 atoms): 27 s on 16 vCPUs (AMD EPYC).", "rev-vdW-DF2 single point on a slab in our DFT code, with a search for lower electronic states, 3 runs (64 to 74 atoms): 18 to 284 s each on 16 vCPUs (AMD EPYC).", "r²SCAN+rVV10 single point on a slab in our DFT code, with a search for lower electronic states, 2 runs (64 to 74 atoms): 101 to 153 s each on 16 vCPUs (AMD EPYC).", "optB88-vdW single point on a slab in our DFT code, with a search for lower electronic states, 2 runs (64 to 74 atoms): 40 to 53 s each on 16 vCPUs (AMD EPYC).", "RPBE single point on a slab in our DFT code, with a search for lower electronic states, 2 runs (64 to 74 atoms): 29 to 56 s each on 16 vCPUs (AMD EPYC).", "searches for saddles and their ends with a learned potential, and not DFT (74 atoms): 14 s on one shared H100.", "rev-vdW-DF2 force constants of an adsorbate by finite differences in our DFT code, 2 runs (74 atoms): 441 to 755 s each on 16 vCPUs (AMD EPYC)."]}